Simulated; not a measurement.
{"material": "amorphous Al₇₁Hf₂₉ oxide", "nominal_atomic_percent": {"Al": 26.84, "Hf": 10.96, "O": 62.19}, "how_its_cells_were_made": "The learned potential PET-MAD-S 1.6 cooled 6 melts of about 100 atoms (starting temperature 3500 to 4500 K) at 78 to 99 K/ps, with its pressure corrected to DFT's, to 45% of their starting temperature, and then to 300 K in a few ps. VASP, in r²SCAN+rVV10 without spin, then relaxed each glass's atoms and volume at 0 K. Springs kept the hot anions from pairing. So fast a quench leaves more disorder than a real glass has, and the composition may really crystallise or unmix.", "cell": "Number 3 of 6. One cell's values scatter about the glass's.", "atoms_in_the_cell": {"Al": 26, "Hf": 11, "O": 61}, "structure": {"method": "A learned potential's quench, last relaxed in r²SCAN+rVV10 by our DFT code.", "cubic_cell_side_angstrom": 10.326, "positions_angstrom": {"Al": [[6.0, 8.12, 0.5], [9.12, 3.77, 1.21], [3.87, 5.44, 3.55], [6.1, 2.13, 0.46], [5.41, 5.17, 6.33], [3.18, 0.8, 0.8], [5.68, 0.42, 2.95], [5.39, 10.18, 6.06], [7.22, 9.83, 8.17], [8.3, 1.07, 2.61], [1.34, 3.41, 8.49], [5.53, 8.24, 3.7], [8.15, 6.68, 1.61], [1.23, 8.94, 4.83], [0.07, 1.15, 10.16], [8.26, 2.21, 8.75], [10.26, 2.63, 4.27], [8.41, 10.15, 4.97], [8.04, 6.56, 4.66], [7.52, 6.65, 8.42], [3.26, 7.48, 6.87], [2.58, 1.48, 3.84], [4.83, 2.66, 5.22], [9.37, 9.12, 0.76], [1.77, 9.07, 9.13], [4.44, 9.41, 8.4]], "Hf": [[10.05, 8.01, 7.18], [0.2, 6.03, 10.03], [1.93, 4.22, 5.73], [5.25, 5.18, 0.41], [9.04, 4.71, 6.59], [0.65, 6.35, 2.98], [4.66, 2.3, 8.27], [1.96, 0.98, 6.92], [2.03, 3.65, 1.49], [6.74, 4.03, 3.27], [3.14, 7.98, 1.8]], "O": [[5.64, 0.47, 7.86], [1.26, 2.42, 3.05], [6.74, 1.07, 1.63], [4.11, 7.17, 3.47], [6.57, 6.48, 9.86], [3.19, 8.1, 8.56], [1.42, 4.36, 9.95], [5.9, 9.0, 9.33], [4.55, 8.73, 6.69], [7.46, 10.05, 3.49], [3.74, 5.81, 6.5], [7.8, 4.78, 4.81], [9.84, 9.16, 5.34], [6.66, 7.52, 4.73], [7.24, 10.08, 6.27], [5.4, 3.44, 6.69], [3.16, 0.39, 8.52], [5.18, 4.74, 4.52], [4.5, 1.6, 0.01], [6.88, 5.75, 7.07], [9.31, 6.69, 5.87], [8.6, 2.99, 7.26], [0.74, 4.62, 7.34], [5.3, 8.99, 2.02], [1.47, 8.2, 3.23], [4.43, 4.1, 9.38], [2.76, 9.45, 0.5], [0.81, 7.47, 8.85], [6.32, 3.65, 1.27], [0.34, 9.71, 9.99], [8.19, 8.27, 8.05], [0.68, 1.79, 8.5], [9.47, 0.43, 1.46], [1.7, 7.67, 6.0], [8.52, 2.99, 2.66], [3.69, 0.97, 2.52], [9.3, 2.66, 10.22], [0.0, 4.35, 4.83], [9.0, 6.68, 3.2], [2.76, 2.99, 7.51], [7.74, 8.32, 0.98], [1.03, 2.34, 5.7], [1.75, 1.84, 0.57], [10.01, 7.44, 1.1], [4.17, 1.24, 6.13], [6.61, 2.57, 9.17], [5.92, 2.19, 3.91], [2.17, 5.4, 4.02], [9.14, 5.88, 8.43], [8.41, 0.5, 8.97], [1.94, 6.4, 1.36], [9.17, 1.28, 4.29], [0.29, 4.54, 1.91], [3.83, 4.52, 2.0], [3.25, 3.02, 4.56], [5.06, 9.83, 4.36], [4.47, 7.05, 0.66], [1.01, 9.64, 7.49], [2.05, 0.14, 4.89], [6.64, 5.9, 2.28], [8.7, 5.32, 0.58]]}}, "density": {"method": "The volume that VASP's r²SCAN+rVV10 gave after the learned potential's quench.", "known_error": "It was 4% from the measured density (root mean square) in 45 oxide glasses and dense films.", "g_per_cm3": 5.49}, "thermal_conductivity": {"method": "Calculated by the harmonic theory of Allen and Feldman, in r²SCAN+rVV10 without spin, by our plane-wave PAW DFT code. That relaxed the cell's atoms again at its volume, to 0.003 eV/Å, and found its force constants by perturbation theory, at 500 eV and Γ. They were interpolated to 4×4×4 wavevectors, with the long-ranged forces of the Born charges. A mode's diffusivity sums its couplings to the others by the heat flux, and we gave that sum's delta function a Gaussian's standard deviation of 1.4 meV, which is four spacings of the lower half of the modes. The modes have Bose–Einstein statistics, and the structure is frozen at every temperature. Anharmonicity, the long free paths of sound waves, any electrons' heat and a film's interfaces are left out.", "known_error": "It usually reads low, and it failed its check on films. For about 55 bulk oxide glasses at room temperature, it gave a median 0.8 of the measured value, and 0.65 to 1.1 for eight in ten. About a quarter of those were measured as diffusivities, which we multiplied by our own heat capacities. For 19 oxide and nitride films the median was 0.8 too, but that range was 0.5 to 1.6, and it predicted the changes between one laboratory's films no better than assuming none. In–Zn and In–Ga–Zn oxides read 0.45 to 0.75, and no oxide of Hf or Zr could be checked. Other temperatures are nearly unchecked, and the cold values can be much lower still, as Si₃N₄'s was at 100 K.", "at_300_k_w_per_m_k": 1.03, "along_x_y_and_z_at_300_k_w_per_m_k": [1.04, 0.973, 1.08], "by_temperature_w_per_m_k": {"100 K": 0.403, "150 K": 0.621, "200 K": 0.797, "250 K": 0.931, "300 K": 1.03, "400 K": 1.16, "500 K": 1.24, "600 K": 1.28}}, "dielectric_response": {"method": "Perturbation theory in r²SCAN+rVV10 by our DFT code, on a shifted 2×2×2 mesh, with the ions' part from the harmonic modes at Γ. One soft mode can dominate that part in a cell.", "known_error": "These weren't themselves checked against measurements. In 356 oxide cells both constants were a median 2% above those of a method in VASP, whose static constant erred by about 25% against measured oxides. That one was 1.6 to 1.8 times too high for five of nine films with much La or Zr, and only 0.4 to 0.6 of the four highest measured constants, those of Nb₂O₅, SrTa₂O₆, LaLuO₃ and a bismuth borate.", "electronic_dielectric_constant": 3.36, "static_dielectric_constant": 14.4, "mean_born_charges_e": {"Al": 2.87, "Hf": 4.67, "O": -2.06}}, "run_times": ["r²SCAN+rVV10 relaxation, perturbation theory with a field and Allen–Feldman sums in our DFT code (98 atoms): 440 s on 16 vCPUs (AMD EPYC)."]}